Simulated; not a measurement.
{"formula": "V6O13", "space_group": "C2/m", "property": "relaxed structure and ground state", "method": {"name": "HSEsol", "program": "dft", "in_general": "The crystal is relaxed with density functional theory in a plane-wave PAW code, using HSEsol, a hybrid of PBEsol with a quarter of exact exchange at short range, with spin. DFT starts from a learned potential's guess (PET-MAD or PET-OMat) where that lies near the starting structure, and from the starting structure too where the guess goes far. A few collinear magnetic orders are tried wherever a moment survives, and the relaxation keeps the starting symmetry unless such an order lowers it. All this is at 0 K, for perfectly ordered crystals, without zero-point energy, spin–orbit coupling, a Hubbard U or long-range dispersion forces. Here r²SCAN relaxes each crystal first and searches its magnetic orders. HSEsol then relaxes it again on a coarser k-mesh, and its energy is corrected to the usual mesh by the change that r²SCAN shows between the two. In HSE06, where we tested it, that leaves an error of about 2 meV per atom in an insulator, and up to 20 in a metal. Where both functionals give a crystal no moments and a gap of over 0.15 eV, and r²SCAN shows that the coarser mesh displaces its structure, that is corrected in the same way.", "caveats": ["HSEsol keeps HSE06's screening length, which HSE06's authors chose partly by its agreement with 13 solids' measured band gaps."]}, "notes": ["HSEsol began from r²SCAN's result, and ran on a coarser k-mesh. Its energy is corrected to the usual mesh by the change that r²SCAN shows between the two, which in a metal leaves it uncertain by 5 to 20 meV per atom."], "caution": "Some of these results are doubtful; see the notes after them.", "values": {"volume_Å3_per_atom": 11.08, "density_g_per_cm3": 4.05, "formation_energy_eV_per_atom": -2.544, "band_gap_eV": 0.0, "magnetic_order": "ferromagnetic", "net_spin_moment_μB_per_formula_unit": 4.0, "largest_atomic_spin_moment_μB": 0.79}, "structure": {"cell": {"a": 11.802, "b": 3.622, "c": 10.034, "beta": 100.9}, "sites": [["V", "4i", 0.0863, 0, 0.6389], ["V", "4i", 0.1473, 0, 0.0033], ["V", "4i", 0.2145, 0, 0.3645], ["O", "2a", 0, 0, 0], ["O", "4i", 0.0591, 0, 0.4059], ["O", "4i", 0.1135, 0, 0.8025], ["O", "4i", 0.178, 0, 0.1993], ["O", "4i", 0.2464, 0, 0.5896], ["O", "4i", 0.3205, 0, 0.9993], ["O", "4i", 0.3815, 0, 0.3851]], "relaxed_in": "HSEsol", "starting_structure": "a measured one from the Crystallography Open Database", "before_relaxation": {"space_group": "C2/m", "cell": {"a": 11.922, "b": 3.68, "c": 10.138, "beta": 100.87}, "sites": [["V", "4i", 0.0874, 0, 0.6369], ["V", "4i", 0.1482, 0, 0.0004], ["V", "4i", 0.2132, 0, 0.3651], ["O", "2a", 0, 0, 0], ["O", "4i", 0.0626, 0, 0.4086], ["O", "4i", 0.114, 0, 0.8031], ["O", "4i", 0.1782, 0, 0.2006], ["O", "4i", 0.251, 0, 0.5923], ["O", "4i", 0.3212, 0, 0.9948], ["O", "4i", 0.3819, 0, 0.3878]]}}, "measured": ["Measured at an unlisted temperature: a = 11.922 Å, b = 3.680 Å, c = 10.138 Å and β = 100.87° (Dernier, Materials Research Bulletin 9, 955, 1974; COD 1542187). The relaxed volume is 3.6% smaller. In the measured cell, the relaxed fractional coordinates put every atom within 0.06 Å of its measured place."], "notes_on_the_results": {"notes": ["Relaxed V₆O₁₃: space group C2/m, 19 atoms in the primitive cell, 11.08 Å³ per atom, 4.05 g/cm³", "Neighbours: V1 has 6 O (5 at 1.61 to 2.04 and 1 at 2.30 Å) [VO₆ octahedron, uneven bonds, angles 73 to 105°]. V2 has 6 O at 1.73 to 2.05 Å [VO₆ octahedron, uneven bonds, angles 78 to 102°]. V3 has 6 O (1 at 1.63, 4 at 1.90 to 1.95 and 1 at 2.22 Å) [VO₆ octahedron, uneven bonds, angles 77 to 105°]. O1 has 2 V at 1.73 Å (180° apart). O2 has 3 V (1 at 1.69, 1 at 1.95 and 1 at 2.30 Å, the nearest two 153° apart). O3 and O4 have 2 V (1 at 1.61 to 1.63 and 1 at 1.93 to 1.98 Å) (176 to 180° apart). O5 has 4 V (2 at 1.90, 1 at 2.04 and 1 at 2.22 Å). O6 and O7 have 3 V at 1.85 to 2.05 Å. The shortest V–V distance is 2.97 Å.", "Formation energy: −2.544 eV per atom, from bcc V (space group Im-3m, ferromagnetic in the lowest state that our search found in HSEsol, unlike the real metal) and O₂ molecules.", "Magnetism: undecided, since HSEsol can't rank its best parallel and opposed orders. The results here are for the one that is ferromagnetic, with a net moment of 4.00 μB per formula unit (μ₀M = 0.221 T). The pairs that O bridges at over 140° are V–O–V at 3.47 to 3.62 Å (144 to 180°). The moments within atomic spheres, whose radii are about 0.4 of each atom's shortest bond and so grow with it, are V1 0.13, V2 0.79, V3 0.71, O1 −0.21, O2 −0.05, O3 −0.04, O4 −0.09, O6 −0.10 μB. r²SCAN searched the magnetic orders from 35 collinear starts, and its best with opposed spins was then relaxed in HSEsol too. In HSEsol that lies 0.2 meV per magnetic atom above parallel spins, give or take 95 on these k-meshes, which is too little to rank them. In r²SCAN itself, the best order with opposed spins lies 1.4 meV per magnetic atom above parallel spins.", "r²SCAN had relaxed the crystal to 11.36 Å³ per atom.", "Band gap (HSEsol): none, so it is a metal. The run keeps the crystal's symmetry, so it would miss a gap that needs orbitals or charges to order."]}, "run_times": {"this_calculation": ["r²SCAN single point, 32 runs: from 11 s to 1.9 min (both of those: 19 atoms, 96 k-points, spin-polarised, light settings) on 4 vCPUs, summing to 26 min.", "r²SCAN single point, 6 runs (spin-polarised): from 10 s (38 atoms, 48 k-points, light settings) to 44 s (38 atoms, 216 k-points) on 16 vCPUs, summing to 2.7 min.", "r²SCAN single point, 2 runs (spin-polarised): 3 s (38 atoms, 48 k-points, light settings) and 4 s (19 atoms, 432 k-points) on one H100 GPU.", "r²SCAN relaxation (19 atoms, 180 k-points, spin-polarised, 7 steps): 20 s on 16 vCPUs (AMD EPYC).", "r²SCAN relaxation, 2 runs (19 atoms, 200 k-points, spin-polarised): 4 s (5 steps) and 5 s (6 steps) on one H100 GPU.", "r²SCAN single point, 4 runs (spin-polarised, light settings): from 29 s to 2.6 min (both of those: 19 atoms, 96 k-points) on 4 vCPUs, summing to 6.3 min.", "r²SCAN+U single point, 26 runs: from 11 s (19 atoms, 30 k-points, spin-polarised, light settings) to 89 s (38 atoms, 48 k-points, spin-polarised, light settings) on 4 vCPUs, summing to 14 min.", "r²SCAN+U single point, 5 runs (spin-polarised, light settings): from 8 s (19 atoms, 96 k-points) to 29 s (38 atoms, 48 k-points) on 16 vCPUs, summing to 79 s.", "r²SCAN+U single point, 2 runs (spin-polarised): 4 s (19 atoms, 432 k-points) and 4 s (38 atoms, 216 k-points) on one H100 GPU.", "r²SCAN+U search for the lowest filling of the orbitals, 2 runs (19 atoms, 15 k-points, spin-polarised, light settings): 12 to 81 s each on 4 vCPUs (Intel Xeon).", "r²SCAN+U single point, 6 runs (spin-polarised, light settings): from 56 s (19 atoms, 96 k-points) to 3.5 min (38 atoms, 48 k-points) on 4 vCPUs, summing to 12 min.", "r²SCAN+U single point, 7 runs (spin-polarised, light settings): from 19 s (19 atoms, 96 k-points) to 66 s (38 atoms, 48 k-points) on 16 vCPUs, summing to 4.7 min.", "r²SCAN+U single point, 3 runs (38 atoms, 48 k-points, spin-polarised, light settings): 10 to 16 s each on one H100 GPU, summing to 37 s.", "HSEsol single point, 2 runs (19 atoms, 48 k-points, spin-polarised): 2.5 to 3.8 min each on 16 vCPUs (AMD EPYC).", "HSEsol single point, 2 runs (38 atoms, 24 k-points, spin-polarised): 5.9 to 12 min each on 32 vCPUs.", "PBEsol+U single point, 8 runs (spin-polarised): from 8 s (19 atoms, 15 k-points) to 59 s (38 atoms, 12 k-points) on 4 vCPUs, summing to 2.7 min.", "PBEsol+U search for the lowest filling of the orbitals, 2 runs (spin-polarised, light settings): 43 s (19 atoms, 15 k-points) and 5.0 min (38 atoms, 12 k-points) on 4 vCPUs.", "HSEsol relaxation (19 atoms, 48 k-points, spin-polarised, 8 steps): 33 min on 16 vCPUs (Intel Xeon).", "HSEsol relaxation (38 atoms, 24 k-points, spin-polarised, 8 steps): 28 min on 32 vCPUs (AMD EPYC).", "Together these used 42 vCPU-hours and 61 s of an H100."]}}